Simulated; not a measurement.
{"formula": "K2NaInP2", "space_group": "Ibam", "property": "relaxed structure and formation energy", "method": {"name": "r²SCAN+rVV10", "program": "dft", "known_error": "On compounds with a large volume per atom in our tests, it missed measured formation enthalpies by 0.06 eV per atom and volumes by 1.7% on average. Its competing phases and elements may have used any of our builds. Put on one zero, their energies agreed within 0.13 meV per atom in nine of ten, but about one magnetic run in fifty ended in another state."}, "notes": ["A learned potential took the relaxation's first steps, and DFT finished it. No distortion of lower symmetry was looked for, except any that an order of spins or orbitals brings, so the crystal may be unstable against one.", "The hull is built from a list of measured and predicted phases of these elements, in the same method. Most of those were relaxed by a learned potential and then loosely by DFT, which in a few left the potential's cell as it was.", "The formation energy is relative to bcc K, bcc Na, fcc In and black P (measured enthalpies usually start from red P or else from white P, which lies higher).", "The gap in r²SCAN+rVV10 is typically 20 to 30% too narrow, by our tests."], "values": {"formation_energy_eV_per_atom": -0.585, "energy_above_hull_meV_per_atom": 0, "cohesive_energy_eV_per_atom": 2.7, "band_gap_eV": 1.6, "gap_is_direct": true, "least_direct_gap_eV": 1.6, "density_g_per_cm3": 2.86, "volume_Å3_per_atom": 26.86, "magnetic_order": "none", "dimensions_of_bonding": 3, "is_polar": false, "nearest_neighbours_Å": {"In–P": 2.63, "Na–P": 2.9, "K–P": 3.33}, "neighbours": {"K": "5 P at 3.33 to 3.61 Å, 2 Na at 3.47 Å and 2 In at 3.55 Å [1 more P at 4.11 Å]", "Na": "4 P at 2.90 Å, 2 In at 3.30 Å and 2 Na at 3.30 Å [NaP₄ tetrahedron, angles 100 to 119°]", "In": "4 P at 2.63 Å, 2 Na at 3.30 Å and 2 In at 3.30 Å [InP₄ tetrahedron, angles 103 to 114°]", "P": "2 In at 2.63 Å, 2 Na at 2.90 Å and 5 K at 3.33 to 3.61 Å"}, "shortest_distances_of_other_pairs_Å": {"K–K": 3.95}, "lowest_mixture_of_other_formulas": [{"formula": "K3InP2", "space_group": "Ibam", "share_of_atoms": 0.667, "formation_energy_eV_per_atom": -0.53, "structure_is_from": "the Materials Project"}, {"formula": "Na3InP2", "space_group": "P2_1/c", "share_of_atoms": 0.333, "formation_energy_eV_per_atom": -0.532, "structure_is_from": "the Materials Project"}], "energy_above_that_mixture_meV_per_atom": -54}, "measured": ["Measured at an unlisted temperature: a = 6.649 Å, b = 14.895 Å and c = 6.627 Å (Somer et al., Zeitschrift für Kristallographie 194, 131, 1991; COD 8104515). The relaxed volume is 1.8% smaller. In the measured cell, the relaxed fractional coordinates put every atom within 0.03 Å of its measured place.", "Measured on NaK2InP2 (phase not stated): density 2.813 g/cm³ (orthorhombic, X-ray density).", "Measured: volume 27.34 Å³/atom (diffraction)."], "structure": {"cell": {"a": 6.591, "b": 14.84, "c": 6.591}, "sites": [["K", "8j", 0.2369, 0.1765, 0], ["Na", "4a", 0, 0, 0.25], ["In", "4b", 0.5, 0, 0.25], ["P", "8j", 0.2167, 0.4004, 0]], "relaxed_in": "r²SCAN+rVV10", "before_relaxation": {"source": "a measured one from the Crystallography Open Database", "space_group": "Ibam", "cell": {"a": 6.649, "b": 14.895, "c": 6.627}, "sites": [["K", "8j", 0.2379, 0.1773, 0], ["Na", "4a", 0, 0, 0.25], ["In", "4b", 0.5, 0, 0.25], ["P", "8j", 0.2142, 0.4013, 0]]}}, "notes_on_the_results": {"notes": ["Through its 4 P, Na shares edges with 2 Na and 2 In, and corners with 4 In. Through its 4 P, In shares edges with 2 Na and 2 In, and corners with 4 Na. That count leaves out K.", "Another structure of this formula, one built by analogy with a form of K₂NaInSb₂, in space group Cmce, lies 4 meV per atom below the crystal, which counts as a tie, and its volume is about 2% smaller.", "The relaxed crystal is itself among the listed phases, one from the Materials Project, and the Materials Project or the COD lists a sample in its space group.", "No moments survive from a start with parallel spins.", "The band gap is direct, at Γ. The valence bands are as high at the zone-boundary point k = (0, 1, 0), to within 0.01 eV. Here k is in the reciprocal axes of the conventional cell."]}, "run_times": {"relaxation_and_ground_state": ["r²SCAN+rVV10 single point, 2 runs (12 atoms): 14 s (128 k-points) and 16 s (32 k-points, spin-polarised) on 4 vCPUs (AMD EPYC).", "r²SCAN+rVV10 relaxation (12 atoms, 32 k-points, 5 steps): 19 s on 4 vCPUs (AMD EPYC).", "r²SCAN+rVV10 single point with band energies (12 atoms, 32 k-points, bands at 60 k-points): 7 s on 16 vCPUs (Intel Xeon).", "r²SCAN+rVV10 single point with band energies (12 atoms, 32 k-points, bands at 8 k-points): 11 s on 4 vCPUs (AMD EPYC).", "Together these used 5.9 vCPU-minutes."]}}